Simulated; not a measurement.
{"formula": "Mn(O2)F4", "space_group": "P-1", "property": "lattice thermal conductivity", "of": {"temperature_K": 300}, "method": {"name": "harmonic phonons by finite displacements in r²SCAN+rVV10", "program": "Our DFT code for the forces and phonopy 4.13 for the interpolation, with our own scripts for the force constants and sums", "known_error": "In our tests of r²SCAN, 11 of 136 crystals with a measured structure had an imaginary mode, and in 7 crystals whose lowest mode was at 20i to 73i cm⁻¹, VASP's lay within 9 cm⁻¹ of it."}, "notes": ["The electrons are smeared by 0.15 eV, which weakens any anomaly that comes from the Fermi surface.", "The k-points can move a metal's low modes far: in our tests a denser mesh raised one by half in one metal, and made a large imaginary one real in another.", "Wavevectors q are in the reciprocal axes of the conventional cell.", "The remaining notes are on the crystal's structure and ground state.", "A non-collinear magnetic order, of which none was calculated, may be lower.", "r²SCAN+rVV10 can give a metal moments that are too large, or that the real one lacks, and can choose the wrong order."], "caution": "Some of these results are doubtful; see the notes after them.", "structure": {"cell": {"a": 2.995, "b": 4.758, "c": 6.692, "alpha": 78.98, "beta": 87.16, "gamma": 69.77}, "sites": [["Mn", "1a", 0, 0, 0], ["O", "2i", 0.1639, 0.4347, 0.4544], ["F", "2i", 0.0623, 0.9374, 0.7495], ["F", "2i", 0.3612, 0.2679, 0.937]], "relaxed_in": "r²SCAN+rVV10", "starting_structure": "a calculated one from the Alexandria database"}, "values": {"conductivity_W_per_m_K": null}, "ground_state": {"method": "r²SCAN+rVV10", "program": "our DFT code", "energy_above_hull_meV_per_atom": 77, "magnetic_order": "ferromagnetic", "kind_of_order_is_decided_in_this_method": false}, "notes_on_the_results": {"notes": ["No conductivity was calculated, since the Boltzmann equation needs every phonon to be real.", "The imaginary modes weren't calculated again with more k-points, although too few can make one where the bands are steep.", "There are imaginary modes at 8 of the 12 wavevectors that were calculated. The lowest calculated mode is 333i cm⁻¹ at q = (1/2, 1/2, 1/2). It has 100% of its kinetic energy on F, and moves the atoms mostly along a. F moves furthest. So in r²SCAN the crystal would distort at 0 K, but that functional can invent such a mode in a magnetic metal. In our test it gave a stable ferromagnet (hcp Co) a mode of about 250i cm⁻¹ in two codes, where PBEsol has a real one at 266 cm⁻¹.", "The remaining notes are on the crystal's structure and ground state.", "The magnetic order is undecided, since the lowest states are too close to rank with confidence.", "The crystal's O₂ or O₃ groups have unpaired electrons, which r²SCAN+rVV10 spreads into a band. The superoxides of K, Rb and Cs are really insulators (Kováčik et al., 2012, arXiv:1206.1423), and this crystal may well be one too."]}, "run_times": {"this_property": ["Our DFT code, r²SCAN+rVV10 single point, 153 runs (spin-polarised): from 26 s (7 atoms, 1,152 k-points) to 2.5 min (28 atoms, 288 k-points) on 16 vCPUs (AMD EPYC), summing to 2.8 h.", "phonopy, phonon spectrum and thermal properties from given force constants (7 atoms): 2 s on 4 vCPUs (AMD EPYC).", "phonopy, phonon density of states from given force constants (7 atoms): 1 s on 4 vCPUs (AMD EPYC).", "Together these used 45 vCPU-hours."]}}